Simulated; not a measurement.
{"formula": "AmCu2", "space_group": "P6/mmm", "property": "Bader charges", "method": {"name": "r²SCAN, with Bader's analysis of the density", "program": "our DFT code", "known_error": "In our tests on over 100 crystals, our DFT code's and VASP's mean charges of an element differed by 0.01 e in the median, and by about 0.3 e at most, in perchlorates, where our DFT code's match a calculation with all the electrons."}, "notes": ["A Bader charge is not an oxidation state: in a salt it's usually smaller, and in an alloy it also counts how the atoms share the space.", "Our own script averages the atoms' charges, and gives any maximum of the density on a bond between two like atoms of a non-metal or metalloid to those atoms.", "Electrons between the atoms, as in an electride, count as an atom's unless the density has a maximum there.", "The values leave out spin–orbit coupling.", "The remaining notes are on the crystal's structure and ground state.", "Nearly all the compounds of Am from which the hull is built are copies of like elements' compounds, so a missing competing phase is likelier than usual.", "A partly filled 5f shell has several states in r²SCAN, and a calculation can end in one that is up to 0.1 eV per atom above the lowest, with another gap and another ranking of the magnetic orders. In our tests, r²SCAN's volumes for metals with moments on americium ran from 4 to 15% too large. In our tests against measurement, r²SCAN bound trivalent americium too weakly, by about 0.8 eV for each Am atom, and tetravalent by 0.4. So it can make americium divalent where it really isn't.", "The ground state's moments on americium are the spins alone, without the orbital moments that spin–orbit coupling brings. In trivalent americium, the usual kind, the orbital moment cancels the spin, so americium may really have no moment.", "DFT can miss strong correlation in the 5f bands of americium, so the real states at the Fermi level may be quite different.", "r²SCAN can give a metal moments that are too large, or that the real one lacks, and can choose the wrong order."], "caution": "The crystal's structure or ground state is in some doubt; see the notes after the results.", "values": {"mean_charges_e": {"Am": 1.15, "Cu": -0.58}, "mean_basin_volumes_Å3": {"Am": 22.2, "Cu": 17.8}}, "structure": {"cell": {"a": 4.209, "c": 3.771}, "sites": [["Am", "1a", 0, 0, 0], ["Cu", "2d", "1/3", "2/3", 0.5]], "relaxed_in": "r²SCAN", "starting_structure": "a guess, made by putting other elements into another crystal's structure, with its cell estimated from like compounds, by learned potentials and a fit to DFT's volumes"}, "ground_state": {"method": "r²SCAN", "program": "our DFT code", "energy_above_hull_meV_per_atom": 27, "magnetic_order": "antiferromagnetic"}, "notes_on_the_results": {"notes": ["The remaining notes are on the crystal's structure and ground state.", "The crystal lies 27 meV per atom above another structure of this formula, one built by analogy with a form of YbCu₂, in space group P6_3/mmc.", "Spin–orbit coupling takes the ground state's density of states at the Fermi level from 0.60 to 0.93 per eV per atom. So large a change may come from a sharp peak, and is then unreliable."]}, "run_times": {"this_property": ["Our DFT code, r²SCAN single point with Bader charges (12 atoms, 1,536 k-points, spin-polarised): 5.2 min on 16 vCPUs (Intel Xeon)."]}}